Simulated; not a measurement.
{"formula": "Cd4SeS3", "space_group": "R3m", "property": "point defect", "of": {"defect": "Li on Cd's site", "site": ["Cd", "3a", 0, 0, 0.7481]}, "method": {"name": "r²SCAN+rVV10 supercell at one k-point, searched from several starting structures in PBEsol, corrected for its size, and set against HSE06's band edges", "program": "VASP 6.6.1, with our DFT code for the band edges and the permittivity, and pydefect 0.10.1 for the correction", "known_error": "Twenty-four acceptors' levels were 0.26 eV from measured ones on average, and mostly too deep; formation energies were 0.5 eV off for Schottky and Frenkel pairs, nearly all in halides, and a like calculation of neutral oxygen vacancies was 0.8 eV off."}, "notes": ["Only the nearest neighbours are listed, so longer bonds may be left out.", "The remaining notes are on the crystal's structure and ground state.", "The gap in r²SCAN+rVV10 is typically 20 to 30% too narrow, by our tests."], "caution": "The crystal's structure or ground state is in some doubt; see the notes after the results.", "structure": {"cell": {"a": 4.179, "c": 40.993}, "sites": [["Cd", "3a", 0, 0, 0], ["Cd", "3a", 0, 0, 0.2447], ["Cd", "3a", 0, 0, 0.4964], ["Cd", "3a", 0, 0, 0.7481], ["Se", "3a", 0, 0, 0.3091], ["S", "3a", 0, 0, 0.0617], ["S", "3a", 0, 0, 0.5582], ["S", "3a", 0, 0, 0.8099]], "relaxed_in": "r²SCAN+rVV10", "starting_structure": "a calculated one from the Alexandria database"}, "values": {"host_band_gap_eV": 1.71, "stable_charges": [0, -1], "transition_levels": [{"charges": "0/-1", "above_valence_band_eV": 0.13, "below_conduction_band_eV": 1.58, "kind": "shallow acceptor"}], "formation_energy_with_fermi_level_at_valence_band_top_eV": {"+1": 1.33, "0": 1.06, "-1": 1.2}, "formation_energy_with_fermi_level_in_mid_gap_eV": 0.34, "growth_for_these_energies": {"favours_the_defect": "most", "chemical_potentials_from_elements_at_0_K_eV": {"Li": -2.21, "Cd": -1.45}, "in_equilibrium_with": ["the phases into which the crystal would decompose, in its place", "elemental Se", "solid CdS from the Materials Project", "solid Li₂S from the Materials Project"]}}, "ground_state": {"method": "r²SCAN+rVV10", "program": "our DFT code", "energy_above_hull_meV_per_atom": 7, "magnetic_order": "none"}, "notes_on_the_results": {"notes": ["Charges from +1 to −1 were calculated, in a supercell of 56 atoms whose images lie 11.1 Å apart. There, at one mean-value k-point, away from Γ, VASP relaxed ten defect structures with PBEsol, and then, with r²SCAN+rVV10, the best at each charge that the defect held. A relaxation stops, often at its first step in the second functional, once it is predicted to gain under 4 meV more in the first or 8 meV in the second, and that gain is counted. One that runs out of steps may have up to 50 meV left. The size correction (after Kumagai and Oba) uses a static permittivity of 9.2. Of three sites it is on the one that is lowest at a charge of −1, by 0.02 and 0.07 eV in PBEsol. Its other charges were started only there, and on another site its levels may differ. Of the four sites that Cd has, only three were calculated.", "Aligned by the mean electrostatic potential, HSE06's valence-band top lies 0.31 eV below r²SCAN+rVV10's, and its conduction-band bottom 0.26 eV above r²SCAN+rVV10's, whose gap is 1.15 eV with the supercell's settings. Unless it is said below, a deep level stays put while those edges move, so its depth changes by that edge's shift.", "The level (0/−1) is shallow: no deeper state of its hole was found by a search that began in PBEsol, and a hydrogen-like model with a calculated band mass of 0.79 free-electron masses binds it by roughly 0.13 eV. No positive state was found to be stable in the gap (though the crossing (+1/−1) lies only 0.07 eV inside the valence band).", "At a charge of −1, it has 4 S at 2.45 to 2.48 Å, where Cd had 4 S at 2.54 Å.", "At a charge of +1 it or the atoms near it can rearrange, but the best such structure that was found misses being stable by 0.26 eV where it comes nearest: it has 4 S at 2.34 to 2.45 Å, where Cd had 4 S at 2.54 Å, and lies 0.4 Å off the site, and 2 S atoms have moved 1.0 to 1.1 Å off their sites.", "These energies put the crystal 7 meV per atom above its competing phases of other formulas, which is within the functional's error, so it is taken as level with them, which narrows the chemical potentials' range or fixes them.", "With the Fermi level less than 0.52 eV below the conduction-band bottom its energy is below zero, so it would form until it had pushed the Fermi level back.", "The remaining notes are on the crystal's structure and ground state.", "Another structure of this formula, one from Alexandria in space group Pmn2_1, lies 5 meV per atom below the crystal."]}, "run_times": {"this_property": ["Our DFT code, r²SCAN single point, 2 runs (8 atoms): 6 s (64 k-points) and 13 s (196 k-points) on 4 vCPUs (AMD EPYC).", "Our DFT code, r²SCAN single point with band energies, 3 runs (8 atoms): from 8 s (64 k-points, bands at 7 k-points) to 15 s (64 k-points, bands at 41 k-points) on 4 vCPUs (AMD EPYC), summing to 33 s.", "Our DFT code, HSE06 single point (8 atoms, 100 k-points): 40 s on 16 vCPUs (AMD EPYC).", "Our DFT code, r²SCAN DFPT Γ-point phonons, permittivity and Born charges with their ground state (8 atoms, 128 k-points, 432-point k-mesh for the density and further k-points of its own for the field's response): 83 s on 16 vCPUs (AMD EPYC).", "pydefect, finite-size charge corrections, 12 runs: 2 to 3 s each on 4 vCPUs (AMD EPYC), summing to 26 s.", "Its runs, timed or not, include those on the perfect crystal, and any on an element, but not those behind its hull of competing phases."]}}